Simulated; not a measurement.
{"material": "amorphous Hf₃₇Ta₃₀Si₂₇Nb₆ oxide", "family": "amorphous high-κ oxides", "design": {"base": "Hf", "second": "Si", "second_percent": 27, "third": "Nb", "third_percent": 6, "fourth": "Ta", "fourth_percent": 30, "nitrogen": 0}, "nominal_atomic_percent": {"Hf": 11.64, "Nb": 1.89, "O": 68.55, "Si": 8.49, "Ta": 9.43}, "method": "One cell of this glass, which learned potentials quenched from the melt and DFT then relaxed. One cell's values scatter about the glass's. Springs kept the hot anions from pairing. So fast a quench leaves more disorder than a real glass has, and the composition may really crystallise or unmix. VASP then calculated the cells in r²SCAN+rVV10 at one k-point, without spin. A cell counts as relaxed if no force is over 0.15 eV/Å. A learned potential proposes how the ions follow a strain or a field, and directions in which it slides are pinned. That can leave one cell's modulus a fifth too high. The moduli are Voigt's averages, an upper bound. Neighbours are counted within 1.32 times the cation's usual distance to its three nearest anions, and their means are over the cations. The mean bond length averages each kind of bond's median. The formation energy is from the elements' crystals and molecules, whose runs had their own cutoff and k-meshes, with no correction. The electrons' responses are plain r²SCAN's. The spectrum is of independent electrons on a finer mesh, with the empty bands raised by HSE06's shift. Tauc's line is fitted where α is 30,000 to 200,000 per cm, and no gap is given where it ends well below the cells' lowest transitions. The index is at 633 nm, from ε∞ in a finite field, with that spectrum's dispersion.", "check_against_measurements": {"summary": "Against measurements on dense films and bulk glasses of oxides and oxynitrides, this method's mean error, and its root-mean-square error in a change, were: density 1% low and 5% (45 cases); Young's modulus 18% low and 21% (29 cases); index 1% high and 3% (34 cases); dielectric constant κ 3% low and 37% (76 cases); Tauc gap 13% low and 23% (31 cases, and 1 with no value). Over amorphous materials of all sorts, they were 1% high and 2% for 50 bond lengths, and 1% high and 13% for 53 coordination numbers. No formation energy or thermal conductivity was compared.", "properties": {"density": {"bar": "met", "least_change_taken_as_resolved": "12%"}, "Young's modulus": {"bar": "missed, with an error in a change of 21% (23% among films), against a bar of 11% and 64% for predicting no change", "least_change_taken_as_resolved": "26%"}, "refractive index": {"bar": "missed, with an error in a change of 4.1% among films, against a bar of 3.5% and 19% for predicting no change", "least_change_taken_as_resolved": "7%"}, "dielectric constant κ": {"bar": "missed, with an error in a change of 37% (45% among films), against a bar of 15% and 90% for predicting no change", "least_change_taken_as_resolved": "57%"}, "Tauc gap": {"bar": "missed, with an error in a change of 23%, against a bar of 9% and 39% for predicting no change", "least_change_taken_as_resolved": "26%"}, "mean bond length": {"bar": "missed, with an error in a change of 2.7% among films, against a bar of 2% and 22% for predicting no change", "least_change_taken_as_resolved": "4%"}, "mean coordination number": {"bar": "missed, with an error in a change of 13% (15% among films), against a bar of 10% and 69% for predicting no change", "least_change_taken_as_resolved": "17%"}}}, "atoms_in_the_cell": {"Hf": 12, "Nb": 2, "O": 67, "Si": 9, "Ta": 8}, "density_g_per_cm3": 6.288, "youngs_modulus_gpa": 90.077, "mean_coordination": 5.194, "mean_bond_length_angstrom": 1.923, "formation_energy_ev_per_atom": -3.224, "static_dielectric_constant": 11.592, "refractive_index": 1.903, "tauc_gap_ev": 4.801, "bulk_modulus_gpa": 60.293, "shear_modulus_gpa": 36.002, "electronic_dielectric_constant": 3.512, "hse06_gap_between_levels_at_gamma_ev": 4.906, "failures": [], "structure_from_the_learned_potential": {"cubic_cell_side_angstrom": 11.056, "positions_angstrom": {"Hf": [[1.915, 7.84, 6.625], [6.329, 5.514, 10.12], [5.578, 3.531, 5.464], [9.025, 10.706, 1.082], [10.702, 3.501, 4.194], [2.388, 4.735, 6.152], [8.008, 1.25, 8.246], [5.687, 10.761, 2.917], [9.021, 0.419, 4.747], [3.969, 2.063, 0.856], [4.005, 7.771, 0.908], [11.005, 9.783, 8.249]], "Nb": [[6.22, 10.436, 10.46], [2.916, 0.254, 7.776]], "O": [[4.213, 6.864, 2.716], [1.671, 8.405, 2.816], [9.689, 8.84, 1.168], [7.578, 0.499, 6.311], [0.656, 3.264, 7.3], [7.626, 6.925, 11.016], [3.936, 3.847, 7.055], [10.323, 1.054, 0.466], [6.911, 6.336, 8.412], [8.896, 2.564, 4.139], [9.036, 9.531, 5.197], [1.598, 5.415, 9.889], [9.123, 2.81, 7.785], [6.946, 10.648, 1.37], [9.399, 10.946, 8.177], [4.14, 4.819, 4.72], [8.095, 2.401, 1.667], [8.834, 7.021, 5.964], [7.115, 0.974, 3.713], [1.865, 6.21, 4.501], [10.412, 7.521, 3.878], [5.309, 3.955, 9.328], [1.678, 3.353, 4.725], [0.548, 3.671, 0.566], [8.141, 9.728, 10.402], [1.826, 9.834, 7.061], [3.785, 1.794, 8.593], [7.669, 4.156, 10.742], [10.531, 6.651, 10.802], [6.847, 4.886, 6.161], [10.054, 4.428, 5.812], [0.16, 1.892, 2.986], [1.83, 5.909, 1.426], [2.16, 1.366, 6.147], [5.373, 8.895, 10.916], [3.199, 8.515, 4.872], [2.91, 10.472, 9.426], [3.06, 3.696, 0.14], [10.056, 5.172, 8.404], [9.434, 10.916, 2.951], [2.481, 8.866, 0.308], [4.318, 1.993, 4.96], [4.847, 0.508, 10.952], [5.737, 2.856, 0.863], [6.393, 10.856, 8.557], [10.618, 1.36, 5.704], [11.031, 8.391, 6.288], [2.329, 10.866, 3.885], [5.966, 7.072, 5.031], [6.481, 3.516, 3.683], [0.418, 10.025, 10.168], [1.147, 5.939, 7.15], [9.866, 8.077, 8.849], [2.037, 0.598, 0.52], [4.696, 6.286, 10.946], [5.922, 9.939, 4.711], [4.349, 10.602, 6.821], [6.613, 8.554, 7.054], [7.509, 1.486, 10.298], [1.379, 7.968, 8.594], [6.046, 2.438, 7.275], [4.121, 9.431, 2.526], [3.509, 6.568, 6.457], [2.464, 2.471, 2.313], [4.358, 1.106, 2.668], [0.849, 0.773, 8.137], [10.833, 5.025, 2.998]], "Si": [[7.571, 2.466, 3.206], [4.793, 3.003, 8.185], [9.809, 8.13, 5.256], [0.693, 1.686, 6.808], [1.822, 4.71, 0.277], [7.247, 2.75, 0.29], [2.789, 9.353, 3.5], [1.925, 10.207, 10.705], [10.151, 3.97, 7.344]], "Ta": [[0.249, 6.468, 9.069], [6.182, 10.236, 6.537], [0.828, 6.621, 3.011], [7.127, 6.668, 6.595], [9.078, 7.957, 10.682], [4.234, 6.733, 4.558], [2.771, 1.68, 4.069], [0.699, 1.926, 1.234]]}}, "structure_relaxed_by_dft": {"cubic_cell_side_angstrom": 11.044, "positions_angstrom": {"Hf": [[1.915, 7.837, 6.605], [6.323, 5.505, 10.136], [5.567, 3.527, 5.466], [9.025, 10.71, 1.054], [10.694, 3.491, 4.181], [2.374, 4.727, 6.156], [7.988, 1.249, 8.228], [5.69, 10.745, 2.9], [9.006, 0.434, 4.732], [3.975, 2.061, 0.857], [3.959, 7.736, 0.913], [10.993, 9.767, 8.222]], "Nb": [[6.21, 10.404, 10.448], [2.918, 0.25, 7.762]], "O": [[4.244, 6.863, 2.723], [1.67, 8.402, 2.811], [9.682, 8.838, 1.185], [7.559, 0.523, 6.289], [0.671, 3.269, 7.3], [7.61, 6.907, 11.04], [3.925, 3.839, 7.057], [10.325, 1.079, 0.452], [6.892, 6.316, 8.423], [8.878, 2.576, 4.139], [9.005, 9.53, 5.181], [1.609, 5.424, 9.865], [9.123, 2.796, 7.765], [6.949, 10.638, 1.356], [9.38, 10.928, 8.134], [4.119, 4.798, 4.731], [8.093, 2.391, 1.668], [8.837, 7.01, 5.969], [7.095, 0.98, 3.71], [1.863, 6.212, 4.499], [10.4, 7.519, 3.884], [5.298, 3.95, 9.339], [1.684, 3.35, 4.716], [0.541, 3.702, 0.565], [8.138, 9.702, 10.383], [1.823, 9.83, 7.037], [3.771, 1.788, 8.599], [7.684, 4.142, 10.714], [10.535, 6.648, 10.815], [6.867, 4.856, 6.16], [10.069, 4.426, 5.801], [0.158, 1.884, 2.982], [1.876, 5.923, 1.416], [2.164, 1.361, 6.141], [5.337, 8.877, 10.915], [3.205, 8.508, 4.864], [2.883, 10.451, 9.41], [3.046, 3.67, 0.127], [10.042, 5.165, 8.405], [9.406, 10.94, 2.928], [2.447, 8.858, 0.316], [4.335, 1.973, 4.964], [4.849, 0.509, 10.938], [5.743, 2.853, 0.86], [6.393, 10.825, 8.544], [10.612, 1.375, 5.683], [11.012, 8.406, 6.291], [2.318, 10.857, 3.881], [5.964, 7.046, 5.045], [6.457, 3.52, 3.674], [0.386, 10.017, 10.155], [1.126, 5.952, 7.135], [9.857, 8.056, 8.852], [2.033, 0.594, 0.527], [4.668, 6.263, 10.94], [5.92, 9.917, 4.69], [4.36, 10.596, 6.811], [6.618, 8.527, 7.043], [7.515, 1.461, 10.295], [1.378, 7.976, 8.575], [6.038, 2.435, 7.286], [4.113, 9.427, 2.509], [3.501, 6.552, 6.464], [2.465, 2.481, 2.315], [4.353, 1.102, 2.669], [0.842, 0.772, 8.129], [10.836, 5.017, 2.984]], "Si": [[7.554, 2.473, 3.202], [4.779, 3.0, 8.194], [9.789, 8.132, 5.257], [0.693, 1.687, 6.8], [1.829, 4.718, 0.269], [7.255, 2.74, 0.286], [2.791, 9.346, 3.492], [1.898, 10.196, 10.694], [10.144, 3.968, 7.339]], "Ta": [[0.25, 6.473, 9.054], [6.19, 10.216, 6.521], [0.82, 6.621, 3.001], [7.13, 6.643, 6.604], [9.075, 7.933, 10.694], [4.23, 6.716, 4.563], [2.78, 1.679, 4.066], [0.711, 1.95, 1.226]]}}, "run_times": ["melt and quench on the learned potential PET-MAD-S 1.6 (with VASP's single points, to correct its pressure), 6 runs (98 to 102 atoms): 6,180 to 7,715 s each on 4 vCPUs (AMD EPYC).", "r²SCAN+rVV10 relaxation in VASP, 6 runs (98 to 102 atoms): 259 to 1,085 s each on 16 vCPUs (AMD EPYC, Intel Xeon).", "r²SCAN response to a field in VASP, 4 runs (98 to 102 atoms): 964 to 2,222 s each on 16 vCPUs (Intel Xeon).", "r²SCAN+rVV10 force constants in VASP, 4 runs (98 to 102 atoms): 602 to 815 s each on 16 vCPUs (AMD EPYC, Intel Xeon).", "r²SCAN+rVV10 elastic constants in VASP, with no result: 1,502 s on 16 vCPUs (AMD EPYC).", "HSE06 levels in VASP, 4 runs (98 to 102 atoms): 124 to 519 s each on 16 vCPUs (AMD EPYC, Intel Xeon).", "r²SCAN optical spectrum in VASP, 4 runs (98 to 102 atoms): 519 to 1,007 s each on 16 vCPUs (AMD EPYC, Intel Xeon).", "r²SCAN+rVV10 elastic constants in VASP, 5 runs (98 to 102 atoms): 941 to 2,187 s each on 16 vCPUs (AMD EPYC, Intel Xeon)."]}